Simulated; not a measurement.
{"property": "core-level binding energies and their shifts (XPS)", "surface": "amorphous Al₂O₃ with 7.2 OH per nm²", "species": "PH3 (phosphine), adsorbed whole. Its P is bonded to 1 Al of the surface.", "structure_from": "r²SCAN+rVV10 in our DFT code relaxed it, after a search with a learned potential. It's the lowest structure found in which the adsorbate stays whole, and its reactions, which may lead lower, weren't searched for. In that functional it lies at -0.50 eV from the clean slab and the free adsorbate.", "series": ["Core levels after adsorption of the hydrides of Si, P, S and Cl on amorphous Al₂O₃ with 7.2 OH per nm², changing the element", "Core levels after adsorption of the hydrides of group 15 on amorphous Al₂O₃ with 7.2 OH per nm², changing the element", "Core levels after adsorption of the compounds MH3 on amorphous Al₂O₃ with 7.2 OH per nm², changing the central atom M", "Core levels after adsorption of PH3 on hydroxylated amorphous oxides, changing the oxide", "Core levels after adsorption of PH3 on hydroxylated Al₂O₃, changing its form and face", "Core levels after adsorption of PH3 on amorphous Al₂O₃, changing how the surface is ended"], "slab": "The slab was cut from a glass that the learned potential PET-MAD-S 1.6 quenched from the melt, and that r²SCAN+rVV10 relaxed to zero stress. Its lower part is held, and carries three split water molecules. That potential placed the water, and annealed the slab, and r²SCAN+rVV10 then chose among several forms. Here its cell has 36 Al, 61 O, 17 H and P in all, on 1.11 nm², which makes 0.90 of the added species per nm². This is one patch of 1.1 nm² of one glass, whose sites differ from each other and from other patches'. The clean face is metastable, as a rearranged form of a slab of 111 atoms lies about 1.0 eV lower in r²SCAN+rVV10.", "definition": "A binding energy is the energy that takes one electron out of that atom's core shell, with the other electrons relaxed and the nuclei held, as in the main line of an X-ray photoelectron spectrum (XPS). It counts from the clean face's vacuum level, with the substrate's own lines held where they are on the clean face, as spectra are aligned in practice. A measured spectrum counts from the sample's Fermi level, and so lies several eV lower, so it's the distances between the lines here, the substrate's included, that compare with one. A shift is this line less the other, so that a positive one is a higher binding energy. Its initial-state part is the change in the depth of the shell's Kohn–Sham level without a hole, and its final-state part is the rest, which is negative where the hole is better screened. Satellites, multiplets and vibrations are left out.", "method": "Plane-wave PAW DFT in VASP 6.6.1, in r²SCAN, HSE06 and PBEsol, all on that one structure, with a cutoff of 450 eV, real-space projectors, Gaussian smearing of 0.05 eV, the Γ point, and the Coulomb kernel cut off across the vacuum. The PAW files are Al_GW, O, H and P_GW. Each energy is the difference of two self-consistent total energies, with and without the hole (ΔSCF). The hole is spherical and has no spin, and the rest of the core is frozen. The runs have no spin. The electron leaves the slab. Our own classical correction turns the thin slab, with a hole in every cell, into a thick solid with one hole. It treats the hole as a charge in a layered dielectric (after Komsa and Pasquarello, Phys. Rev. Lett. 110, 095505, 2013), whose permittivity is the slab's own answer to a field in r²SCAN. With a hole the bands' fillings are held, with few or no empty bands, so VASP's warnings of too few bands and of their order are expected. The energy is minimised until a step gains under 3 meV, or for at most 16 steps (twice, if those still gain over 30), in PBEsol from the ground state's orbitals, and then in each other functional from the last one's. That aims at the state which grows out of the ground state, though where the hole pulls an empty level down, electrons can drift into it. Charges are Bader's, from critic2, and count the hole's own. They're only a rough guide to a shift, since a hole makes its atom's basin swell, and the border between two atoms of one element moves easily. So a species' gain of Bader electrons overstates what the hole draws from the slab, most of all where its atom is bonded to the surface. A bond here is a distance within about 0.4 Å of the sum of two covalent radii.", "scale": "The calculation gives only differences, so each functional is made to match one measured line of each element, which no shift depends on: P 2p3/2 at 137.04 eV in PH3 gas (our estimate from the 136.87 eV of Perry et al., 1974, on a later calibration); Al 2p3/2 at 72.7 eV from the Fermi level in aluminium (as given by Preobrajenski et al., 2021), with HSE06 made to match r²SCAN on AlCl3 gas instead; O 1s at 539.9 eV in H2O gas (as given by Ozaki et al., 2016). ", "known_errors": "Our lab check was on OH, water and small molecules on oxides, half of them on TiO₂. r²SCAN missed 14 measured shifts between two lines of one element in one sample by 0.30 eV on average, or 11% of their mean size (HSE06 by 0.31 eV and PBEsol by 0.29 eV), and by 1.1 at most, and had the right sign in 14 of the 14 of 0.2 eV or more. It missed 4 distances between lines of unlike elements by 0.34 eV on average, or 0.16% (HSE06 by 0.26 eV and PBEsol by 0.53 eV), and by 0.5 at most. That met our own marks. It had no case like this one, with such a species on this sort of substrate, so these values' errors may be larger. The scale of Al is set in a metallic crystal, and carries over to other materials less well. On such scales r²SCAN's binding energies of gases were off from measurements by -0.1 to +0.1 eV for Sn, -1.2 to -0.3 eV for Ti, -1.1 to -0.3 eV for Cr, +0.3 to +0.4 eV for Fe and +0.2 to +0.9 eV for Co (at most 0.3%), and no other element was tested. A distance between such a line and another element's has that error too, and shifts between like compounds should be surer. On the molecules by which we chose the PAW files, r²SCAN's shifts differed on average from those of all-electron PySCF, whose whole core relaxes, by 0.25 eV for P (7%; 6 molecules; 0.10 eV in the final-state part alone), 0.15 eV for Al (6%; 6 molecules; 0.09 eV in the final-state part alone) and 0.03 eV for O (2%; 8 molecules; 0.05 eV in the final-state part alone). In tests on a few insulators and semiconductors, a line moved by 0.03 eV on average and 0.16 at most with the holes twice as far apart, at the same coverage (21 holes, in PBEsol); by 0.03 eV on average and 0.10 at most with a thicker slab (9 holes, in PBEsol); by 0.01 eV on average and 0.08 at most with a finer k-mesh (15 holes, in PBEsol); by 0.03 eV on average and 0.13 at most with a cutoff of 600 eV and exact projectors (9 holes, in r²SCAN). Between our thin slabs of one compound, the distance of the substrate's own lines from each other varies by up to about 0.4 eV (0.7 in SrTiO₃). No shift of a surface species from a free molecule was checked against measurements, and such a one also has the error of the face's vacuum level. The lines are for this coverage, and include the field of the species in the other cells. In three PBEsol tests outside metals, a quarter of the coverage moved a line by 0.14 to 0.37 eV, or 14 to 27% of the species' change to the vacuum level. A line also depends on its structure: bonds 0.02 Å shorter moved one molecule's Hf 4f by 0.22 eV.", "substrate": {"about": "Its own lines are of a hole on one atom near the clean slab's middle, which is only 5 Å under its outermost atoms, moved by their initial-state shifts to the mean of that element's atoms there.", "binding_energy_eV": {"Al 2p3/2": {"r²SCAN": 79.2, "HSE06": 79.16, "PBEsol": 78.93}, "O 1s": {"r²SCAN": 536.03, "HSE06": 535.99, "PBEsol": 536.04}}, "standard_deviation_of_those_atoms'_levels_in_r²SCAN_eV": {"Al": 0.38, "O": 0.44}, "electronic_permittivity_in_the_slab's_middle_in_r²SCAN": 2.8, "change_of_the_vacuum_level_from_the_clean_face's_in_r²SCAN_eV": -0.49}, "lines": [{"line": "P 2p3/2", "atom": "P1", "which_is": "P in PH3, bonded to 3 H, and to Al of the surface", "atoms_like_it_with_itself": 1, "bond_lengths_ang": {"H": [1.41, 1.41, 1.41], "surface Al": [2.64]}, "height_over_the_clean_face's_outermost_heavy_atom_ang": 0.4, "binding_energy_eV": {"r²SCAN": 137.13, "HSE06": 137.18, "PBEsol": 137.01}, "shifts": [{"from": "free PH3's P bonded to 3 H", "eV": {"r²SCAN": 0.09, "HSE06": 0.14, "PBEsol": -0.02}, "initial-state_part_in_r²SCAN_eV": 1.26, "final-state_part_in_r²SCAN_eV": -1.17}], "in_r²SCAN": {"bader_charge_without_and_with_the_hole_e": [1.42, 0.29], "species'_gain_of_bader_electrons_with_the_hole": 0.14, "correction_for_the_hole's_images_already_included_eV": 3.06}}, {"line": "Al 2p3/2", "atom": "Al2", "which_is": "surface Al bonded to 5 O, and to P of the species", "atoms_like_it_with_itself": 1, "bond_lengths_ang": {"O": [1.82, 1.87, 1.88, 1.94, 2.0], "species P": [2.64]}, "height_over_the_clean_face's_outermost_heavy_atom_ang": -2.0, "binding_energy_eV": {"r²SCAN": 79.84, "HSE06": 79.82, "PBEsol": 79.56}, "shifts": [{"from": "the substrate's own line", "eV": {"r²SCAN": 0.64, "HSE06": 0.66, "PBEsol": 0.63}, "initial-state_part_in_r²SCAN_eV": 0.63, "final-state_part_in_r²SCAN_eV": 0.01}], "in_r²SCAN": {"bader_charge_without_and_with_the_hole_e": [2.5, 2.86], "correction_for_the_hole's_images_already_included_eV": 2.73}}], "agreement_of_the_functionals": {"shifts_whose_sign_they_agree_on": 1, "shifts_whose_sign_they_disagree_on": 0, "other_shifts_within_0.1_eV_of_zero_in_one_or_more": 1, "their_mean_span": "0.10 eV, or 27% of the shifts' mean size"}, "clean_face's_top_atoms'_binding_energies_in_r²SCAN_eV": ["Al bonded to 5 O, 1.4 Å deep: 79.40", "Al bonded to 5 O, 3.2 Å deep: 79.84", "Al bonded to 6 O, 2.8 Å deep: 79.67", "Al bonded to 4 O, 3.0 Å deep: 79.31"], "structure": {"about": "In Å, with z along the outward normal. The atoms with lines are numbered, and the rest of the species and the slab's nearest atoms follow.", "cell_ang": [[10.363, 0.0, 0.0], [-0.074, 10.699, 0.0], [0.0, 0.0, 23.0]], "atoms": ["P1 0.00 0.00 0.00", "Al2 0.91 0.13 -2.48", "H -1.36 0.29 0.24", "H 0.02 -1.27 0.62", "H 0.54 0.73 1.08", "O 1.94 -1.37 -2.36", "O 2.21 1.29 -1.80", "O -0.68 -0.81 -2.84", "O -0.24 1.64 -2.90", "O 1.88 0.43 -4.20", "H 1.94 2.14 -1.40", "Al -1.58 0.63 -3.42", "Al 2.90 -1.15 -3.93", "Al 3.25 1.52 -3.30", "H 0.20 -3.73 -0.77", "Al -0.69 -2.17 -3.98", "H -3.73 2.33 -0.47", "Al 0.35 2.98 -3.86", "O 0.95 -2.38 -4.55", "O 4.19 -0.01 -3.22", "O 0.89 -3.96 -1.40", "O 2.09 3.13 -3.78", "Al 2.46 -3.00 -1.87", "O -1.48 0.47 -5.12"]}, "run_times": ["the ground state of a slab in VASP, in PBEsol and then r²SCAN and then HSE06, with its answer to a field (115 atoms): 845 s on 16 vCPUs (AMD EPYC).", "a core hole of a slab in VASP, in PBEsol and then r²SCAN and then HSE06, 2 runs (115 atoms): 357 to 457 s each on 16 vCPUs (AMD EPYC)."]}